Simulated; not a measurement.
{"formula": "K2NpBr6", "space_group": "P-31m", "property": "Bader charges", "method": {"name": "r²SCAN+rVV10, with Bader's analysis of the density", "program": "our DFT code", "known_error": "In our tests on over 100 crystals, our DFT code's and VASP's mean charges of an element differed by 0.01 e in the median, and by about 0.3 e at most, in perchlorates, where our DFT code's match a calculation with all the electrons."}, "notes": ["A Bader charge is not an oxidation state: in a salt it's usually smaller, and in an alloy it also counts how the atoms share the space.", "Our own script averages the atoms' charges, and gives any maximum of the density on a bond between two like atoms of a non-metal or metalloid to those atoms.", "The values leave out spin–orbit coupling.", "The remaining notes are on the crystal's structure and ground state.", "A partly filled 5f shell has several states in r²SCAN, and a calculation can end in one that is up to 0.1 eV per atom above the lowest, with another gap and another ranking of the magnetic orders.", "The ground state's moments on neptunium are the spins alone, without the orbital moments that spin–orbit coupling brings. The real moments on neptunium, and their order, may be quite different, or they may vanish.", "r²SCAN puts the filled 5f levels of neptunium too high and the empty ones too low, so the real gap may be much wider than r²SCAN's, as it was by 1.5 to 2 eV in our tests of three dioxides.", "With spin–orbit coupling a gap in r²SCAN+rVV10 is usually too narrow, so it needn't be nearer the real one than the gap without.", "r²SCAN+rVV10 can choose the wrong magnetic order, or give one to a crystal that really has none."], "caution": "The crystal's structure or ground state is in some doubt; see the notes after the results.", "values": {"mean_charges_e": {"K": 0.85, "Np": 2.15, "Br": -0.64}, "mean_basin_volumes_Å3": {"K": 22.0, "Np": 19.5, "Br": 42.8}}, "structure": {"cell": {"a": 7.929, "c": 6.37}, "sites": [["K", "2c", "1/3", "2/3", 0], ["Np", "1a", 0, 0, 0], ["Br", "6k", 0.2872, 0, 0.2485]], "relaxed_in": "r²SCAN+rVV10", "starting_structure": "a calculated one, made by putting other elements into a structure from the Materials Project or the Crystallography Open Database and relaxing it with the learned potential PET-OMat"}, "ground_state": {"method": "r²SCAN+rVV10", "program": "our DFT code", "energy_above_hull_meV_per_atom": 50, "magnetic_order": "ferromagnetic", "kind_of_order_is_decided_in_this_method": false}, "notes_on_the_results": {"notes": ["The basins leave out 8% of the cell, where the density is under 0.001 electrons per bohr³.", "The remaining notes are on the crystal's structure and ground state.", "The crystal lies 50 meV per atom above another structure of this formula, one from Alexandria in space group P2_1/c.", "The magnetic order is undecided, since the lowest states are too close to rank with confidence.", "The gap depends on the order: in r²SCAN+rVV10 and on the same k-points, another state, with opposed spins and no net moment, has a gap that is 0.12 eV wider."]}, "run_times": {"this_property": ["Our DFT code, r²SCAN+rVV10 single point with Bader charges (9 atoms, 150 k-points, spin-polarised): 22 s on 16 vCPUs (Intel Xeon)."]}}